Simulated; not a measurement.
{"formula": "Cr2WO6", "space_group": "P4_2/mnm", "property": "surface energy and band edges", "of": {"face": "(1 0 0)", "termination": "3 O, with Cr2W at 0.90 Å beneath it as cut"}, "method": {"name": "r²SCAN+U (U = 1 eV on Cr and 3 eV on W) on a slab, with HSE06 for the band edges that are marked so", "program": "dft", "known_error": "Magnets with a gap are untested, and on ten faces of other crystals ionisation energies were on average 0.8 eV too low in r²SCAN and 0.4 eV off in HSE06, and up to 1.7 and 1.1 too low. No slab in those tests had a U."}, "notes": ["The slab was started in the crystal's magnetic order, and no other was tried at the face.", "The band edges are the crystal's own, and leave out the face's states in the gap.", "The moments are sizes, for each element's outermost atoms, however deep those lie. Each is within a sphere whose radius is about 0.4 of its atom's shortest bond, so a change in that bond at the face changes the value by that alone.", "The cut breaks 9.8 Cr–O (1.98 Å) and 4.9 W–O (1.94 Å) bonds per nm², for the two new faces together.", "With a U, the d or f electrons at a face may have several states, and no other was sought.", "The slab is bare and stoichiometric. A learned potential (PET-OMat) chose its cut and starting positions, from which r²SCAN+U relaxed it, with its middle held. A reconstruction may have been missed.", "The values leave out spin–orbit coupling.", "The remaining notes are on the crystal's structure and ground state.", "In our tests on oxides, the gap in r²SCAN with a U missed measured ones by 0.5 eV on average, and was about as often too wide as too narrow.", "r²SCAN+U can choose the wrong magnetic order, or give one to a crystal that really has none."], "values": {"surface_energy_J_per_m2": 1.55, "ionisation_energy_eV": 7.5, "electron_affinity_eV": 5.73, "ionisation_energy_hse06_eV": 8.53, "electron_affinity_hse06_eV": 5.69, "gap_at_face_eV": 1.14, "filled_surface_states_above_valence_top_eV": 0.63, "tensile_surface_stress_averaged_over_directions_N_per_m": 0.5, "outer_atoms_move_out_from_slab_middle_A": {"O": 0.07}, "moment_within_spheres_of_topmost_atoms_μB": {"Cr": 2.23}, "their_moment_within_spheres_in_the_crystal_μB": {"Cr": 2.4}}, "structure": {"cell": {"a": 4.587, "c": 8.892}, "sites": [["Cr", "4e", 0, 0, 0.3351], ["W", "2a", 0, 0, 0], ["O", "4f", 0.299, 0.299, 0], ["O", "8j", 0.3048, 0.3048, 0.3396]], "relaxed_in": "r²SCAN+U (U = 1 eV on Cr and 3 eV on W)", "starting_structure": "a measured one from the Crystallography Open Database", "slab": {"atoms": 90, "thickness_A": 22.9, "surface_cell": {"a": 4.59, "b": 8.89, "gamma": 90.0}}}, "ground_state": {"method": "r²SCAN+U", "program": "dft", "energy_above_hull_meV_per_atom": 0, "magnetic_order": "antiferromagnetic"}, "run_times": {"this_property": ["The learned potential PET-OMat, first guess at the structure, which DFT may not use (18 atoms): 11 s on 4 vCPUs (Intel Xeon).", "The learned potential PET-OMat, screening and relaxations of candidate slabs, 4 runs: from 50 s (at most 96 atoms, 1 face) to 3.8 min (at most 96 atoms, 11 faces) on 16 vCPUs, summing to 8.6 min.", "r²SCAN+U relaxation in a fixed cell, 8 runs (spin-polarised, cell with vacuum): from 18 s (36 atoms, 16 k-points, 4 steps) to 4.7 min (108 atoms, 12 k-points, 6 steps) on 16 vCPUs (AMD EPYC), summing to 15 min.", "r²SCAN+U single point, 11 runs (spin-polarised, cell with vacuum): from 17 s (36 atoms, 25 k-points) to 4.3 min (108 atoms, 20 k-points) on 16 vCPUs (AMD EPYC), summing to 16 min.", "r²SCAN+U single point, 5 runs (spin-polarised): from 18 s (18 atoms, 75 k-points) to 1.8 min (18 atoms, 220 k-points) on 4 vCPUs (AMD EPYC), summing to 3.4 min.", "r²SCAN+U single point with band energies, 4 runs (spin-polarised, cell with vacuum): from 59 s (54 atoms, 25 k-points, bands at 17 k-points) to 6.8 min (108 atoms, 20 k-points, bands at 16 k-points) on 16 vCPUs (AMD EPYC), summing to 18 min.", "r²SCAN+U single point with band energies (18 atoms, 75 k-points, bands at 1 k-point, spin-polarised): 22 s on 4 vCPUs (AMD EPYC).", "HSE06 single point with band energies (18 atoms, 75 k-points, bands at 6 k-points, spin-polarised): 66 s on 16 vCPUs (AMD EPYC).", "HSE06 single point, unfinished, 2 runs (72 atoms, spin-polarised, cell with vacuum): 5.0 h (4 k-points) and 5.0 h (6 k-points) on 16 vCPUs (AMD EPYC).", "HSE06 single point, 2 runs (spin-polarised, cell with vacuum): 8.9 min (36 atoms, 9 k-points) and 41 min (54 atoms, 6 k-points) on 16 vCPUs (AMD EPYC).", "Together these used 189 vCPU-hours.", "These runs were for 4 cuts of its faces together."]}}